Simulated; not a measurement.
{"formula": "LaYCo2Si4", "space_group": "Amm2", "property": "magnetic ground state among collinear orders", "method": {"name": "r²SCAN", "program": "dft", "known_error": "On metals of V to Ni other than oxides and halides in our tests, it told rightly whether a magnet has a net moment or is an antiferromagnet in 82 of 96, made strong magnets' net moments 14% too large on average, and gave moments to 13 of 22 that have no magnetic order. Its competing phases and elements may have used any of our builds. Put on one zero, their energies agreed within 0.13 meV per atom in nine of ten, but about one magnetic run in fifty ended in another state."}, "notes": ["The moments are spins alone, and a site's is that within a sphere whose radius is about 0.4 of its atom's shortest bond.", "A label such as Co2 counts that element's sites, in the structure's order.", "r²SCAN puts the magnetic metals Cr, Fe and Co too low in energy beside many of their compounds, so one that has been made can seem unstable, most of all where that element is among its competing phases.", "Plain r²SCAN's moments in the antiferromagnetic metals that we tested were about right where the measured ones are large, but 1 to 2 μB too high where those are about 2 μB or less. Plain r²SCAN also gives moments, small or large, to many metals that have no magnetic order."], "caution": "Some of these results are doubtful; see the notes after them.", "values": {"magnetic_order": "antiferromagnetic", "kind_of_order_is_decided_in_this_method": false, "net_moment_μB_per_formula_unit": 0.0, "site_moments_μB": {"Co2": [0.5, -0.5]}, "list_of_orders": [{"order": "the ground state's order (spins opposed in all of the Co2–Co2 pairs at 4.02 Å)", "energy_meV_per_magnetic_atom": -3.3}, {"order": "no moments", "energy_meV_per_magnetic_atom": 0}]}, "structure": {"cell": {"a": 4.024, "b": 4.126, "c": 16.39}, "sites": [["La", "2a", 0, 0, 0], ["Y", "2b", 0.5, 0, 0.2169], ["Co", "2a", 0, 0, 0.7878], ["Co", "2b", 0.5, 0, 0.4271], ["Si", "2a", 0, 0, 0.3545], ["Si", "2a", 0, 0, 0.6537], ["Si", "2b", 0.5, 0, 0.5681], ["Si", "2b", 0.5, 0, 0.8543]], "relaxed_in": "r²SCAN", "starting_structure": "a calculated one from the Open Quantum Materials Database"}, "ground_state": {"method": "r²SCAN", "program": "dft", "energy_above_hull_meV_per_atom": 32}, "notes_on_the_results": {"notes": ["By their coarse meshes of k-points, the list's energies can be several meV off.", "The magnetic order is undecided, since the lowest states are too close to rank with confidence. The values are for one of them. Spins are opposed in all of the Co2–Co2 pairs at 4.02 Å and in all at 4.13 Å. The spins form alternating (111) layers, 2.8 Å apart. DFT often gives a metal weak moments that the real one lacks, so this one's may not be real.", "This is the lowest state found from eight collinear starts. The list's distances and energies, per magnetic atom, are from rougher runs with fewer k-points, on the structure relaxed from parallel spins. With the two compared states relaxed and with the full k-points, this state lies 3.1 meV per magnetic atom below the state without moments. The atoms that count as magnetic here are half of the Co."]}}